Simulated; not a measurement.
{"formula": "Lu5Si3C", "space_group": "P6_3/mcm", "property": "relaxed structure and formation energy", "method": {"name": "r²SCAN", "program": "dft", "known_error": "On alloys and other crystals with few anions or none in our tests, it missed measured formation enthalpies by 0.05 eV per atom and volumes by 1.5% on average. Its competing phases and elements may have used any of our builds. Put on one zero, their energies agreed within 0.13 meV per atom in nine of ten, but about one magnetic run in fifty ended in another state."}, "notes": ["A learned potential took the relaxation's first steps, and DFT finished it. No distortion of lower symmetry was looked for, except any that an order of spins or orbitals brings, so the crystal may be unstable against one.", "The hull is built from a list of measured and predicted phases of these elements, in the same method. Most of those were relaxed by a learned potential and then loosely by DFT, which in a few left the potential's cell as it was.", "The states at the Fermi level are averaged over about 0.1 eV.", "A label such as Lu1 counts that element's sites, in the structure's order.", "The formation energy is relative to hcp Lu (ferromagnetic in r²SCAN, unlike the real metal; the moments lower that metal by about 25 meV per Lu atom), diamond Si and graphite.", "Our list of phases has no other structure of this formula, so none was compared."], "values": {"formation_energy_eV_per_atom": -0.722, "energy_above_hull_meV_per_atom": 29, "cohesive_energy_eV_per_atom": 5.53, "band_gap_eV": 0.0, "states_at_fermi_level_per_eV_per_atom": 0.59, "unenhanced_sommerfeld_coefficient_mJ_per_K2_per_mol_of_atoms": 1.39, "density_g_per_cm3": 8.94, "volume_Å3_per_atom": 20.04, "magnetic_order": "none", "dimensions_of_bonding": 3, "is_polar": false, "nearest_neighbours_Å": {"Lu–C": 2.39, "Lu–Si": 2.91}, "neighbours": {"Lu1": "6 Si at 2.92 Å and 8 Lu (2 at 3.10 and 6 at 3.63 Å)", "Lu2": "2 C at 2.39 Å (81° apart), 5 Si (2 at 2.91, 1 at 3.01 and 2 at 3.46 Å) and 10 Lu (2 at 3.16, 4 at 3.60 and 4 at 3.63 Å)", "Si": "9 Lu (7 at 2.91 to 3.01 and 2 at 3.46 Å) and 2 Si at 3.44 Å", "C": "6 Lu at 2.39 Å [CLu₆ octahedron, angles 83 to 97°]"}, "lowest_mixture_of_other_formulas": [{"formula": "Lu15Si9C", "space_group": "P6_3mc", "share_of_atoms": 0.661, "formation_energy_eV_per_atom": -0.777, "structure_is_by_analogy": true}, {"formula": "LuSi", "space_group": "Cmcm", "share_of_atoms": 0.191, "formation_energy_eV_per_atom": -0.848, "structure_is_from": "the Materials Project"}, {"formula": "Lu3C4", "space_group": "P4/mnc", "share_of_atoms": 0.148, "formation_energy_eV_per_atom": -0.508, "structure_is_from": "the Materials Project"}], "energy_above_that_mixture_meV_per_atom": 29}, "structure": {"cell": {"a": 8.191, "c": 6.208}, "sites": [["Lu", "4d", "1/3", "2/3", 0], ["Lu", "6g", 0.2225, 0, 0.25], ["Si", "6g", 0.5906, 0, 0.25], ["C", "2b", 0, 0, 0]], "relaxed_in": "r²SCAN", "before_relaxation": {"source": "a calculated one from the Materials Project", "space_group": "P6_3/mcm", "cell": {"a": 8.24, "c": 6.236}, "sites": [["Lu", "4d", "1/3", "2/3", 0], ["Lu", "6g", 0.2225, 0, 0.25], ["Si", "6g", 0.5928, 0, 0.25], ["C", "2b", 0, 0, 0]]}}, "notes_on_the_results": {"notes": ["The relaxed crystal is itself among the listed phases, one from the Materials Project, and the Materials Project or the COD lists a sample in its space group.", "No lower state came from starting with parallel spins."]}, "run_times": {"relaxation_and_ground_state": ["r²SCAN single point, 5 runs (18 atoms): from 24 s (150 k-points, spin-polarised, light settings) to 1.7 min (36 k-points, spin-polarised) on 4 vCPUs, summing to 4.2 min.", "r²SCAN relaxation (18 atoms, 150 k-points, 5 steps): 27 s on 4 vCPUs (Intel Xeon 6975P-C).", "r²SCAN single point with band energies (18 atoms, 175 k-points, bands at 78 k-points): 34 s on 4 vCPUs (AMD EPYC 9R45).", "Together these used 21 vCPU-minutes."]}}